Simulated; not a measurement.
{"formula": "C11H16NO5P", "space_group": "P2_1", "property": "band gap", "method": {"name": "HSE06, without phonons or spin–orbit coupling, but for the values that name the coupling", "program": "dft"}, "caution": "The crystal's structure or ground state is in some doubt; see the notes after the results.", "structure": {"cell": {"a": 6.045, "b": 6.536, "c": 15.873, "beta": 96.89}, "sites": [["C", "2a", -0.0236, 0, 0.1508], ["C", "2a", 0.0605, 0.3145, 0.8911], ["C", "2a", 0.098, 0.7368, 0.0606], ["C", "2a", 0.1711, 0.1118, 0.1456], ["C", "2a", 0.1922, 0.4757, 0.6197], ["C", "2a", 0.2057, 0.3129, 0.1911], ["C", "2a", 0.2941, 0.2889, 0.2861], ["C", "2a", 0.2936, 0.8455, 0.0556], ["C", "2a", 0.3297, 0.0314, 0.0979], ["C", "2a", 0.3715, 0.6376, 0.6161], ["C", "2a", 0.4621, 0.7194, 0.704], ["H", "2a", 0.0478, 0.3963, 0.1856], ["H", "2a", 0.1476, 0.5602, 0.8117], ["H", "2a", 0.2132, 0.2304, 0.8862], ["H", "2a", 0.1399, 0.1959, 0.6653], ["H", "2a", 0.069, 0.5927, 0.0274], ["H", "2a", 0.1465, 0.8715, 0.5804], ["H", "2a", 0.196, 0.1702, 0.3135], ["H", "2a", 0.2366, 0.7395, 0.4987], ["H", "2a", 0.3219, 0.4089, 0.1609], ["H", "2a", 0.352, 0.8405, 0.7224], ["H", "2a", 0.4078, 0.9097, 0.5547], ["H", "2a", 0.4599, 0.7512, 0.3021], ["H", "2a", 0.4526, 0.594, 0.7489], ["H", "2a", 0.419, 0.7862, 0.0186], ["H", "2a", 0.4825, 0.1158, 0.0932], ["H", "2a", 0.5071, 0.5652, 0.5871], ["P", "2a", 0.2342, 0.5222, 0.3412], ["O", "2a", 0.0048, 0.4931, 0.5825], ["O", "2a", 0.0187, 0.0277, 0.6632], ["O", "2a", 0.2641, 0.3188, 0.6667], ["O", "2a", 0.3057, 0.7065, 0.2852], ["O", "2a", 0.3577, 0.5323, 0.4294], ["N", "2a", 0.2802, 0.8014, 0.5578]], "relaxed_in": "r²SCAN+rVV10", "starting_structure": "a measured one from the Crystallography Open Database"}, "values": {"band_gap_eV": 5.17, "gap_type": "direct", "valence_top_at": "Γ", "conduction_bottom_at": "Γ", "least_direct_gap_eV": 5.17, "band_gap_with_spin_orbit_eV": 5.17}, "ground_state": {"method": "r²SCAN+rVV10", "program": "dft", "energy_above_hull_meV_per_atom": 134, "band_gap_eV": 4.39, "magnetic_order": "none"}, "notes_on_the_results": {"notes": ["Spin–orbit coupling doesn't change the gap in r²SCAN on this structure, and so is taken not to change HSE06's.", "The remaining notes are on the crystal's structure and ground state.", "The crystal's relaxation moved far from the starting structure."], "on_the_method": {"known_error": "In our tests on crystals other than halides to which it gave 4 to 6 eV, HSE06 missed 14 measured band gaps by 0.4 eV on average, nearly always too narrow, and 28 edges of absorption by as much, either way."}}, "run_times": {"this_property": ["HSE06 single point with band energies (68 atoms, 12 k-points, bands at 6 k-points): 71 s on 16 vCPUs (AMD EPYC).", "r²SCAN single point, 2 runs (68 atoms): 13 s (18 k-points) and 24 s (60 k-points) on 16 vCPUs (AMD EPYC).", "r²SCAN single point with band energies, 2 runs (68 atoms, 18 k-points): 23 s (bands at 20 k-points) and 35 s (bands at 57 k-points) on 16 vCPUs (AMD EPYC).", "r²SCAN+SOC single point with band energies (68 atoms, 18 k-points, with a search for the band edges over many further k-points): 3.0 min on 16 vCPUs (AMD EPYC).", "Together these used 92 vCPU-minutes.", "Of these, the runs added for a study of the band edges with spin–orbit coupling (methods run: r²SCAN, r²SCAN+SOC) used 73 vCPU-minutes.", "A calculation may also rest on runs that weren't added for it."]}}